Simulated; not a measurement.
{"formula": "AgP15", "space_group": "P-1", "property": "point defect", "of": {"defect": "Ge on P's site", "site": ["P", "2i", 0.3667, 0.5488, 0.6286]}, "method": {"name": "DD-RSH-CAM supercell at one k-point, with the atoms held where r²SCAN+rVV10 left them after a search in PBEsol, and corrected for its size", "program": "VASP 6.6.1, with our DFT code for the band gap and the permittivities, and pydefect 0.10.1 for the correction", "known_error": "Four deep acceptors' levels were 0.4 to 1.2 eV deeper than measured."}, "notes": ["Only the nearest neighbours are listed, so longer bonds may be left out.", "The remaining notes are on the crystal's structure and ground state.", "The gap in r²SCAN+rVV10 is typically 20 to 30% too narrow, by our tests."], "caution": "Some of these results are doubtful; see the notes after them.", "values": {"host_band_gap_eV": 1.67, "stable_charges": [1, 0, -1], "transition_levels": [{"charges": "+1/0", "above_valence_band_eV": 0.05, "below_conduction_band_eV": 1.62}, {"charges": "0/-1", "above_valence_band_eV": 0.7, "below_conduction_band_eV": 0.97}]}, "structure": {"cell": {"a": 6.986, "b": 8.995, "c": 11.19, "alpha": 100.17, "beta": 99.12, "gamma": 106.04}, "sites": [["Ag", "2i", 0.1678, 0.2754, 0.5006], ["P", "2i", 0.0398, 0.8372, 0.3475], ["P", "2i", 0.0568, 0.4525, 0.2275], ["P", "2i", 0.1099, 0.2362, 0.8538], ["P", "2i", 0.1206, 0.6519, 0.6434], ["P", "2i", 0.1682, 0.8271, 0.0722], ["P", "2i", 0.1813, 0.4949, 0.9027], ["P", "2i", 0.1966, 0.0773, 0.1479], ["P", "2i", 0.2446, 0.6856, 0.3464], ["P", "2i", 0.2684, 0.0797, 0.3506], ["P", "2i", 0.2797, 0.8825, 0.7758], ["P", "2i", 0.3667, 0.5488, 0.6286], ["P", "2i", 0.4111, 0.7758, 0.21], ["P", "2i", 0.459, 0.5674, 0.8262], ["P", "2i", 0.449, 0.9979, 0.651], ["P", "2i", 0.4857, 0.177, 0.095]], "relaxed_in": "r²SCAN+rVV10", "starting_structure": "a calculated one from the Materials Project"}, "ground_state": {"method": "r²SCAN+rVV10", "program": "our DFT code", "energy_above_hull_meV_per_atom": 6, "magnetic_order": "none"}, "notes_on_the_results": {"notes": ["Charges from +1 to −1 were calculated, in a supercell of 64 atoms whose images lie 9.7 Å apart. There, at one k-point, VASP relaxed nine defect structures with PBEsol, and then, with r²SCAN+rVV10, the best at each charge that the defect held. A relaxation stops, often at its first step in the second functional, once it is predicted to gain under 4 meV more in the first or 8 meV in the second, and that gain is counted. One that runs out of steps may have up to 50 meV left. The size correction (after Kumagai and Oba) uses a static permittivity of 8.7 to 13.1 by axis. Of three sites it is on the one that is lowest at a charge of −1, by 0.12 and 0.35 eV in PBEsol. Its other charges were started only there, and on another site its levels may differ. Of the 15 sites that P has, only three were calculated.", "VASP then ran DD-RSH-CAM on three of the defect's structures and on the perfect cell, with the atoms held. Those are the states that were stable in r²SCAN or might become so, and the hybrid hasn't tested any other charge. The valence-band top is the perfect cell's highest level, moved by r²SCAN's step from its k-point to the true top, and the gap of 1.7 eV is DD-RSH-CAM's by our DFT code. DD-RSH-CAM's share of exact exchange falls from 100% at short range to 10% at long range, which is the inverse of the crystal's electronic permittivity, and is half way between at 0.4 Å.", "As the Fermi level rises through the gap, the defect's charge goes from +1 to 0, then −1. (+1/0) lies 0.05 eV above the valence-band top and 1.62 eV below the conduction-band bottom. (0/−1) lies 0.70 eV above the valence-band top and 0.97 eV below the conduction-band bottom.", "Counting from the valence-band top, the study from r²SCAN+rVV10's energies, in HSE06's gap of 1.6 eV, has (0/−1) at 0.68 eV. That puts (0/−1) 0.97 eV below HSE06's conduction-band bottom.", "At a charge of −1, it has 3 P at 2.39 to 2.50 Å and 1 Ag at 2.58 Å, where P had 2 P at 2.17 Å and 1 Ag at 2.50 Å, and one P atom has moved 0.9 Å towards the defect's site. At a charge of 0, with one unpaired electron and 46% of the atoms' spin on one P and one Ge, it has 3 P at 2.37 to 2.51 Å and 1 Ag at 2.58 Å, where P had 2 P at 2.17 Å and 1 Ag at 2.50 Å, and one P atom has moved 0.9 Å towards the defect's site. At a charge of +1, it has 2 P at 2.39 Å and 1 Ag at 2.53 Å, where P had 2 P at 2.17 Å and 1 Ag at 2.50 Å.", "The level (+1/0) lies so near the valence-band top that the charge +1 may not be stable."]}, "run_times": {"this_property": ["Our DFT code, r²SCAN DFPT permittivity and Born charges with their ground state (32 atoms, 48 k-points, 480-point k-mesh for the field's response in a reduced basis): 11 min on 32 vCPUs (Intel Xeon).", "Our DFT code, RPA@r²SCAN dielectric matrix at one q-point with its ground state (32 atoms, 2 k-points, 2,707 empty bands, 100 eV screening cutoff): 4.5 min on 16 vCPUs (Intel Xeon).", "Our DFT code, DD-RSH-CAM single point (32 atoms, 18 k-points): 2.2 min on 32 vCPUs (AMD EPYC).", "Our DFT code, DD-RSH-CAM's screened stand-in single point with band energies (32 atoms, 18 k-points, bands at 4 k-points): 4.1 min on 32 vCPUs (Intel Xeon).", "Our DFT code, r²SCAN single point (32 atoms, 18 k-points): 18 s on 4 vCPUs (Intel Xeon 6975P-C).", "Our DFT code, r²SCAN single point (32 atoms, 72 k-points): 4 s on one H100 GPU.", "Our DFT code, r²SCAN single point with band energies, 3 runs (32 atoms, 18 k-points): from 4 s (bands at 30 k-points) to 5 s (bands at 82 k-points) on one H100 GPU, summing to 14 s.", "Our DFT code, r²SCAN single point with band energies (32 atoms, 18 k-points, bands at 15 k-points): 47 s on 4 vCPUs (Intel Xeon 6975P-C).", "Our DFT code, r²SCAN single point with band energies, 2 runs (32 atoms): 8 s (18 k-points, bands at 15 k-points) and 19 s (30 k-points, bands at 4 k-points) on 16 vCPUs.", "Our DFT code, HSE06 single point with band energies (32 atoms, 18 k-points, bands at 4 k-points): 8.5 min on 32 vCPUs (Intel Xeon).", "Our DFT code, r²SCAN DFPT Γ-point phonons, permittivity and Born charges with their ground state (32 atoms, 48 k-points, 480-point k-mesh for the field's response in a reduced basis): 62 min on 32 vCPUs (AMD EPYC).", "pydefect, finite-size charge corrections, 10 runs: 2 to 4 s each on 4 vCPUs (Intel Xeon), summing to 25 s.", "Its runs, timed or not, include those on the perfect crystal, and the semilocal search for the defect's structures."]}}